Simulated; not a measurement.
{"formula": "HfPd7Au4", "space_group": "P-1", "property": "band gap", "method": {"name": "HSE06, without phonons or spin–orbit coupling", "program": "dft", "known_error": "In our tests HSE06 closed several narrow gaps, of up to 0.3 eV, and an optical one of 0.75 eV. A zero can also be false where the real crystal has a lower symmetry."}, "structure": {"cell": {"a": 4.893, "b": 5.694, "c": 7.509, "alpha": 101.85, "beta": 109, "gamma": 90.47}, "sites": [["Hf", "1a", 0, 0, 0], ["Pd", "1c", 0, 0.5, 0], ["Pd", "2i", 0.003, 0.6762, 0.6766], ["Pd", "2i", 0.4926, 0.0786, 0.3261], ["Pd", "2i", 0.4972, 0.2484, 0.0006], ["Au", "2i", 0.0018, 0.171, 0.6665], ["Au", "2i", 0.5005, 0.4213, 0.668]], "relaxed_in": "r²SCAN", "starting_structure": "a calculated one from the Alexandria database"}, "values": {"band_gap_eV": 0.0, "band_gap_with_spin_orbit_eV": null}, "ground_state": {"method": "r²SCAN", "program": "dft", "energy_above_hull_meV_per_atom": 19, "band_gap_eV": 0.0, "band_gap_with_spin_orbit_eV": 0.0, "magnetic_order": "none"}, "notes_on_the_results": {"notes": ["HSE06 with spin–orbit coupling wasn't run, since so plain a metal would have no gap with it either."]}, "run_times": {"this_property": ["HSE06 single point with band energies (12 atoms, 84 k-points, bands at 13 k-points): 1.9 min on 16 vCPUs (Intel Xeon)."]}}